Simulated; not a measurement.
{"formula": "C8H12MnN2O4S", "space_group": "Pmc2_1", "property": "band gap and magnetic moments under pressure", "method": {"name": "r²SCAN+rVV10, from cells of slightly less and more volume with the shape and atoms relaxed, at 0 K", "program": "dft", "known_error": "In our tests of r²SCAN on nine mostly stiff crystals without moments, the gap's dE/d ln V was on average 1.0 eV from the measured one and its dE/dP 7 meV per GPa, though a soft crystal's error per GPa can be many times that, and those tests say nothing of a magnet's slopes."}, "notes": ["The remaining notes are on the crystal's structure and ground state.", "Without a U, the gap in r²SCAN+rVV10 of a compound with moments on an open d shell can be several times too narrow.", "r²SCAN+rVV10 can choose the wrong magnetic order, or give one to a crystal that really has none."], "caution": "Some of these results are doubtful; see the notes after them.", "values": {"gap_slope_with_pressure_meV_per_GPa": -159, "gap_slope_with_log_volume_eV": 4.39, "least_direct_gap_slope_with_log_volume_eV": null, "log_moment_slope_with_log_volume": 0.01, "hydrostatic_bulk_modulus_GPa": 27.6}, "structure": {"cell": {"a": 10.991, "b": 4.852, "c": 9.663}, "sites": [["N", "4c", 0.3374, 0.0652, 0], ["H", "2a", 0, 0.1215, 0.3566], ["H", "2a", 0, 0.3897, 0.7108], ["H", "4c", 0.1951, 0.4271, 0.1248], ["H", "4c", 0.2122, 0.1989, 0.4053], ["H", "4c", 0.2405, 0.111, 0.8181], ["H", "4c", 0.326, -0.0134, 0.6012], ["H", "4c", 0.3607, 0.2685, 0.0009], ["Mn", "2b", 0.5, 0.1445, 0.4194], ["C", "2a", 0, 0.0424, 0.9333], ["C", "2a", 0, 0.451, 0.1319], ["C", "4c", 0.1107, 0.143, 0.9818], ["C", "4c", 0.1102, 0.349, 0.0825], ["C", "4c", 0.2253, 0.0223, 0.9209], ["O", "2b", 0.5, 0.1188, 0.7422], ["O", "2b", 0.5, 0.4709, 0.5696], ["O", "4c", 0.3911, 0.4503, 0.2855], ["S", "2b", 0.5, 0.4218, 0.7218]], "relaxed_in": "r²SCAN+rVV10", "starting_structure": "a measured one from the Crystallography Open Database"}, "ground_state": {"method": "r²SCAN+rVV10", "program": "dft", "energy_above_hull_meV_per_atom": 146, "band_gap_eV": 2.98, "magnetic_order": "antiferromagnetic"}, "notes_on_the_results": {"notes": ["With 2% less and more volume (steps of 0.02 in ln V), and the shape and atoms relaxed, in the same magnetic order, the pressure changes by +0.57 and −0.53 GPa, which is a bulk modulus of 27.6 GPa. Each 1% of volume changes a by 0.00%, b by 0.51% and c by 0.49%.", "The r²SCAN+rVV10 gap changes by −84 meV when squeezed and by +92 meV when stretched, so dE/d ln V is 4.39 eV and dE/dP is −159.1 meV per GPa.", "The least direct gap changes by −83 meV when squeezed and by +92 meV when stretched. Those make no single slope. The squeezed side alone gives a dE/d ln V of 4.14 eV and the stretched side 4.58, and neither counts as a result.", "The integral of the spin density's size, which is 0.18 μB per atom, changes by −0.02% when squeezed and by +0.02% when stretched, so d ln m/d ln V is 0.01.", "Its elastic constants didn't settle whether the structure is mechanically stable, and these results are for it with its symmetry kept."]}, "run_times": {"this_property": ["r²SCAN+rVV10 relaxation in a fixed cell, 6 runs (112 atoms, 36 k-points, spin-polarised): from 73 s (6 steps) to 3.4 min (10 steps) on 16 vCPUs (AMD EPYC), summing to 14 min.", "r²SCAN+rVV10 single point with band energies, 3 runs (112 atoms, 36 k-points, bands at 44 k-points, spin-polarised): 2.5 to 2.9 min each on 16 vCPUs (AMD EPYC), summing to 7.9 min.", "Together these used 5.7 vCPU-hours."]}}